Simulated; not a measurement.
{"formula": "AgMn2Cl8", "space_group": "P-1", "property": "band gap", "method": {"name": "HSE06, without phonons or spin–orbit coupling", "program": "dft", "known_error": "In our tests on 44 magnetic insulators of 3d metals, HSE06 missed the measured gap, mostly an edge of absorption, by 0.7 eV on average, and was usually too wide."}, "notes": ["Whether the gap is direct is judged in the zone of the magnetic cell, which is twice as large as the crystal's primitive cell and folds its bands.", "HSE06 can hold up moments and open a false gap in a compound that is really a metal, as many with one d electron or a mixed valence are.", "The remaining notes are on the crystal's structure and ground state.", "r²SCAN+U+rVV10 can choose the wrong magnetic order, or give one to a crystal that really has none."], "caution": "The crystal's structure or ground state is in some doubt; see the notes after the results.", "values": {"band_gap_eV": 1.45, "gap_type": "indirect, but nearly direct", "least_direct_gap_eV": 1.47, "sizes_of_the_largest_moments_within_atomic_spheres_μB": {"Mn": 3.64, "Ag": 0.39, "Cl": 0.1}}, "structure": {"cell": {"a": 3.727, "b": 8.038, "c": 8.762, "alpha": 86.68, "beta": 83.4, "gamma": 88.83}, "sites": [["Ag", "1a", 0, 0, 0], ["Mn", "2i", 0.5368, 0.2686, 0.2732], ["Cl", "2i", 0.0347, 0.7032, 0.9454], ["Cl", "2i", -0.043, 0.7737, 0.5527], ["Cl", "2i", 0.4985, 0.5399, 0.2789], ["Cl", "2i", 0.5383, -0.0198, 0.2276]], "relaxed_in": "r²SCAN+U+rVV10 (U = 1.7 eV on Mn)", "starting_structure": "a calculated one from the Alexandria database"}, "ground_state": {"method": "r²SCAN+U+rVV10", "program": "dft", "energy_above_hull_meV_per_atom": 45, "band_gap_eV": 0.56, "magnetic_order": "antiferromagnetic"}, "notes_on_the_results": {"notes": ["The remaining notes are on the crystal's structure and ground state.", "The crystal's relaxation moved far from the starting structure."]}, "run_times": {"this_property": ["HSE06 single point with band energies (22 atoms, 18 k-points, bands at 8 k-points, spin-polarised): 82 s on 32 vCPUs (Intel Xeon)."]}}